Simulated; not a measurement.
{"material": "amorphous SiO₂/largely crystalline HfO₂ with an oxide layer of 50% Ce and 50% Li", "family": "dipole layers between amorphous silica and largely crystalline hafnia", "design": {"dopant": "Li", "codopant": "Ce", "share": 50}, "added_cations_1e14_per_cm2": {"Ce": 3.63, "Li": 3.63}, "method": "Learned potentials made this structure. NEP89 quenched the two films, and PET-MAD relaxed them, and then, with every mass set to 25 u, melted the middle of the stack at 5000 K, held it at 3200 K for 4.5 ps, cooled it to 1400 K in 9 ps and then to 100 K, and relaxed it. r²SCAN at 500 eV (PAW, Γ point, dipole correction) then relaxed it for up to 12 steps, towards 0.12 eV/Å. Atoms tagged 0 stayed where the potentials put them, and those tagged 2 moved as one body. The undoped stacks' and crystalline oxides' values were calculated beforehand in the DFT code, with the same PAW files. A threshold shift is the vacuum step of a blank, which is the same stack with a layer of HfO₂, less this stack's.", "check_against_measurements": "This method missed its check: for six elements, differences between mean shifts were 0.32 V off, where 0.25 was allowed and predicting no change gives 0.44. That supports a large change's direction, and not its size. The other quantities are unchecked. No measured shift was compared for Ce. No measured shift was compared for Li.", "limits": "There is no silicon channel, gate metal or fixed charge, and the layer was put at the interface by hand. The potentials have no explicit long-range electrostatics. PET-MAD's energies favour large dipoles more than r²SCAN's do, so it probably exaggerates differences between layers. The slab's free faces can set its gap. The melt's height is fixed by an assumed volume for each oxide, which the added thickness mostly repeats.", "note": "This is one small glass. Its step scatters from glass to glass by 0.6 to 1.2 V, depending on the layer, so only the mean of many is a prediction. A state's shares are as the DFT code divides it among the atoms, and another division would give other shares.", "zero_of_the_shifts": "The blank only adds HfO₂ to HfO₂, which should shift nothing, yet its vacuum step lies 0.26 ± 0.05 V from that of the stack with no layer, for an unknown cause. So the zero of these shifts is unsure by about that much, and those from the blank were mostly more negative than the measured ones.", "threshold_shift_of_all_cells_V": {"mean": -0.729, "standard_error": 0.064, "cells": 121, "mean_from_the_stack_with_no_layer": -0.467}, "r2SCAN": {"vacuum_step_hafnia_less_silica_eV": -1.669, "slab_gap_eV": 0.721, "highest_filled_state_shares": {"O": 0.93, "Si": 0.05, "Hf": 0.0, "Li": 0.02, "Ce": 0.0}, "lowest_empty_state_shares": {"O": 0.04, "Si": 0.0, "Hf": 0.0, "Li": 0.0, "Ce": 0.96}, "threshold_shift_V": -0.107, "largest_force_left_eV_per_angstrom": 0.085, "dopants": {"Ce": {"effective_coordination_number": 4.77, "oxygen_bond_angstrom": 2.238, "share_of_its_oxygens_on_Si": 0.29, "share_of_its_oxygens_on_Hf": 0.76}, "Li": {"effective_coordination_number": 3.36, "oxygen_bond_angstrom": 1.953, "share_of_its_oxygens_on_Si": 0.54, "share_of_its_oxygens_on_Hf": 0.62}}, "Si_O_Si_bridges": 40, "oxygens_on_one_Si": 16, "O_O_bonds": 0}, "structure_from_the_learned_potentials": {"cell_angstrom": [10.5, 10.5, 29.0], "elements": "O O Si O Si Si Si O O O O Si O O O O O O O Si O Si O Si O Si Si O O Si O Si O O O O O Si O O Si O Si Si O O Si O O O O Si Si O O O Si O Si O O O O O O O O Si O Si Si O O O O O Hf O O Hf Hf Hf O O Hf O O O O O Hf O O Hf Hf Hf Hf O O O O O Hf O Hf O O O Hf O O O O O O O Hf Hf Hf Hf Hf O Hf Hf O O O O O O Hf O O Hf O O O Hf O O Hf O O O Li Ce Li O O O O O Li Ce O O O O Ce Li Ce O", "tags": "101011100100100101101010100100100100001110111010000001001110011101100010112121111111211222211212121111211221211222221111112121111111211112211111111111111111111111", "positions_angstrom": [[3.514, 1.35, 10.078], [4.858, 1.587, 7.707], [5.105, 6.996, 9.569], [4.294, 5.002, 6.786], [0.05, 5.374, 13.759], [3.478, 1.416, 11.7], [2.788, 9.096, 12.791], [9.667, 4.363, 6.19], [8.791, 8.791, 8.333], [3.595, 10.397, 12.242], [9.619, 6.216, 7.853], [8.195, 3.984, 6.811], [6.018, 8.243, 12.865], [8.882, 0.385, 5.239], [7.023, 5.058, 6.455], [10.137, 6.241, 12.425], [2.601, 3.229, 5.974], [2.009, 2.066, 12.111], [8.035, 2.441, 10.888], [2.325, 1.642, 6.075], [3.001, 7.797, 11.83], [7.65, 1.052, 6.084], [1.202, 9.364, 12.62], [9.894, 7.629, 8.59], [5.911, 8.281, 10.163], [5.708, 5.776, 7.042], [1.197, 8.036, 6.314], [8.669, 9.716, 14.551], [0.794, 8.129, 7.911], [0.125, 5.529, 6.76], [9.476, 0.732, 12.408], [8.999, 10.402, 8.339], [2.305, 1.253, 7.678], [7.622, 5.026, 17.122], [0.942, 1.291, 5.332], [7.701, 0.554, 7.636], [5.988, 5.991, 8.63], [3.509, 1.893, 8.585], [6.743, 10.002, 16.311], [7.133, 5.209, 12.708], [6.787, 8.671, 11.5], [0.524, 9.231, 5.461], [8.312, 9.784, 16.104], [1.39, 2.683, 13.487], [2.158, 5.374, 11.488], [8.339, 3.732, 8.408], [3.424, 6.201, 11.898], [3.242, 3.494, 8.594], [4.696, 9.592, 7.151], [5.389, 7.23, 6.381], [7.774, 2.646, 6.032], [4.857, 0.524, 6.449], [4.173, 8.086, 7.058], [8.554, 5.115, 10.548], [3.883, 7.493, 8.552], [3.593, 0.827, 5.466], [8.955, 3.631, 9.924], [1.342, 5.984, 14.545], [9.107, 6.472, 11.192], [1.544, 5.079, 7.42], [6.196, 0.616, 5.551], [10.468, 3.315, 9.996], [4.643, 6.08, 10.815], [10.145, 7.25, 10.143], [0.556, 6.672, 5.693], [9.262, 0.388, 9.822], [0.398, 1.315, 19.09], [10.387, 0.167, 5.819], [2.803, 8.039, 6.198], [2.924, 4.26, 7.189], [8.494, 0.832, 11.164], [10.269, 0.291, 7.429], [4.992, 2.844, 20.333], [8.477, 1.072, 20.953], [6.029, 4.583, 21.938], [4.971, 6.34, 20.416], [1.754, 6.329, 22.914], [8.37, 8.117, 20.93], [0.211, 3.8, 13.335], [5.964, 6.328, 17.252], [8.555, 8.036, 18.844], [8.847, 4.612, 18.872], [5.161, 4.282, 17.358], [0.255, 4.446, 19.539], [9.439, 1.08, 22.692], [7.538, 6.21, 19.361], [3.268, 8.823, 14.314], [6.027, 1.082, 21.945], [8.225, 2.83, 23.039], [3.083, 8.081, 22.876], [6.917, 6.335, 21.319], [5.714, 4.381, 14.76], [4.031, 6.606, 16.492], [1.754, 9.826, 22.918], [3.884, 8.023, 20.899], [6.917, 2.832, 21.32], [4.176, 2.74, 18.313], [8.223, 6.325, 23.035], [7.559, 10.05, 19.181], [3.155, 4.483, 19.119], [2.807, 8.27, 19.186], [1.547, 7.129, 17.127], [9.441, 4.581, 22.679], [3.312, 1.011, 19.125], [10.299, 7.03, 16.104], [3.079, 1.079, 22.865], [0.002, 2.823, 21.976], [4.276, 9.422, 16.787], [6.917, 9.833, 21.323], [8.423, 4.541, 20.965], [9.834, 6.414, 18.143], [8.222, 9.827, 23.045], [0.001, 6.328, 21.979], [0.001, 9.826, 21.988], [6.026, 8.082, 21.946], [0.714, 4.576, 23.752], [3.963, 4.632, 21.044], [3.981, 1.075, 21.064], [10.438, 10.239, 13.846], [1.536, 5.648, 18.649], [6.02, 6.385, 13.777], [9.403, 5.701, 14.869], [9.439, 8.081, 22.688], [2.564, 8.632, 16.205], [3.081, 4.582, 22.864], [6.348, 8.05, 18.226], [10.271, 9.082, 19.121], [2.528, 9.939, 21.07], [1.704, 10.247, 17.143], [0.595, 8.689, 15.229], [5.618, 9.997, 18.033], [5.064, 9.817, 20.248], [0.714, 1.081, 23.761], [8.878, 1.201, 18.872], [2.92, 2.507, 16.799], [8.785, 8.335, 16.768], [7.427, 2.312, 14.517], [1.753, 2.828, 22.912], [0.713, 8.075, 23.76], [9.089, 0.464, 16.937], [1.567, 9.912, 19.108], [2.499, 6.281, 21.01], [1.345, 4.514, 17.017], [2.578, 2.792, 21.112], [1.56, 3.897, 10.532], [6.519, 3.235, 12.901], [5.493, 9.1, 15.144], [4.7, 2.313, 12.237], [7.636, 2.828, 19.335], [5.731, 1.581, 17.698], [2.619, 3.346, 14.272], [9.348, 2.942, 17.571], [0.9, 2.826, 20.197], [6.973, 3.138, 16.388], [6.472, 7.118, 15.529], [4.086, 5.938, 13.37], [0.797, 1.485, 14.485], [8.075, 7.664, 11.49], [3.209, 4.886, 15.537], [1.178, 7.058, 11.324], [0.892, 2.125, 16.894], [7.237, 10.258, 11.388]]}, "structure_after_r2SCAN": {"cell_angstrom": [10.5, 10.5, 29.0], "elements": "O O Si O Si Si Si O O O O Si O O O O O O O Si O Si O Si O Si Si O O Si O Si O O O O O Si O O Si O Si Si O O Si O O O O Si Si O O O Si O Si O O O O O O O O Si O Si Si O O O O O Hf O O Hf Hf Hf O O Hf O O O O O Hf O O Hf Hf Hf Hf O O O O O Hf O Hf O O O Hf O O O O O O O Hf Hf Hf Hf Hf O Hf Hf O O O O O O Hf O O Hf O O O Hf O O Hf O O O Li Ce Li O O O O O Li Ce O O O O Ce Li Ce O", "tags": "101011100100100101101010100100100100001110111010000001001110011101100010112121111111211222211212121111211221211222221111112121111111211112211111111111111111111111", "positions_angstrom": [[3.472, 1.385, 10.098], [4.858, 1.587, 7.707], [5.103, 7.02, 9.555], [4.294, 5.002, 6.786], [-0.087, 5.586, 13.806], [3.404, 1.612, 11.708], [2.677, 9.297, 12.829], [9.667, 4.363, 6.19], [8.791, 8.791, 8.333], [3.47, 10.641, 12.377], [9.619, 6.216, 7.853], [8.195, 3.984, 6.811], [5.96, 8.382, 12.793], [8.882, 0.385, 5.239], [7.023, 5.058, 6.455], [9.997, 6.398, 12.456], [2.601, 3.229, 5.974], [1.949, 2.323, 12.101], [7.962, 2.536, 10.833], [2.325, 1.642, 6.075], [2.986, 8.041, 11.838], [7.65, 1.052, 6.084], [1.081, 9.508, 12.629], [9.894, 7.629, 8.59], [5.888, 8.339, 10.094], [5.708, 5.776, 7.042], [1.197, 8.036, 6.314], [8.514, 10.082, 14.522], [0.794, 8.129, 7.911], [0.125, 5.529, 6.76], [9.391, 0.893, 12.356], [8.999, 10.402, 8.339], [2.305, 1.253, 7.678], [7.359, 5.358, 17.107], [0.942, 1.291, 5.332], [7.701, 0.554, 7.636], [5.988, 5.991, 8.63], [3.509, 1.893, 8.585], [6.487, 10.358, 16.229], [7.091, 5.463, 12.722], [6.733, 8.782, 11.426], [0.524, 9.231, 5.461], [8.067, 10.166, 16.048], [1.312, 2.918, 13.485], [2.054, 5.638, 11.516], [8.339, 3.732, 8.408], [3.35, 6.43, 11.902], [3.242, 3.494, 8.594], [4.696, 9.592, 7.151], [5.389, 7.23, 6.381], [7.774, 2.646, 6.032], [4.857, 0.524, 6.449], [4.173, 8.086, 7.058], [8.444, 5.195, 10.549], [3.883, 7.493, 8.552], [3.593, 0.827, 5.466], [8.914, 3.723, 9.931], [1.218, 6.218, 14.539], [9.015, 6.562, 11.179], [1.544, 5.079, 7.42], [6.196, 0.616, 5.551], [10.429, 3.461, 10.09], [4.585, 6.194, 10.844], [10.116, 7.268, 10.146], [0.556, 6.672, 5.693], [9.241, 0.442, 9.81], [0.128, 1.73, 19.032], [10.387, 0.167, 5.819], [2.803, 8.039, 6.198], [2.924, 4.26, 7.189], [8.421, 0.932, 11.1], [10.269, 0.291, 7.429], [4.694, 3.241, 20.296], [8.171, 1.462, 20.913], [5.714, 4.984, 21.893], [4.653, 6.745, 20.362], [1.439, 6.73, 22.869], [8.051, 8.489, 20.882], [0.083, 4.002, 13.41], [5.714, 6.662, 17.321], [8.253, 8.439, 18.808], [8.538, 4.991, 18.848], [4.886, 4.634, 17.267], [-0.047, 4.816, 19.532], [9.124, 1.482, 22.647], [7.174, 6.575, 19.29], [3.096, 9.008, 14.369], [5.712, 1.484, 21.9], [7.91, 3.231, 22.994], [2.768, 8.482, 22.831], [6.602, 6.736, 21.274], [5.63, 4.576, 14.686], [3.754, 6.956, 16.58], [1.439, 10.228, 22.873], [3.563, 8.433, 20.842], [6.602, 3.233, 21.275], [3.926, 3.114, 18.285], [7.908, 6.726, 22.99], [7.259, 10.452, 19.16], [2.887, 4.86, 19.06], [2.495, 8.673, 19.122], [1.257, 7.412, 17.132], [9.126, 4.982, 22.634], [2.986, 1.437, 19.094], [10.014, 7.357, 16.13], [2.764, 1.48, 22.82], [-0.313, 3.224, 21.931], [4.012, 9.782, 16.78], [6.602, 10.234, 21.278], [8.099, 4.963, 20.926], [9.531, 6.813, 18.171], [7.907, 10.228, 23.0], [-0.314, 6.729, 21.934], [-0.314, 10.228, 21.942], [5.711, 8.484, 21.901], [0.399, 4.977, 23.707], [3.66, 5.029, 21.011], [3.67, 1.469, 21.029], [10.329, 10.473, 13.829], [1.252, 6.004, 18.67], [5.917, 6.6, 13.788], [9.259, 5.943, 14.906], [9.124, 8.482, 22.643], [2.329, 8.906, 16.256], [2.766, 4.984, 22.819], [6.107, 8.454, 18.189], [9.929, 9.561, 19.093], [2.225, 10.33, 21.03], [1.428, 10.577, 17.11], [0.385, 8.94, 15.224], [5.374, 10.384, 17.971], [4.753, 10.217, 20.195], [0.398, 1.482, 23.716], [8.606, 1.574, 18.843], [2.653, 2.923, 16.782], [8.532, 8.72, 16.733], [7.353, 2.605, 14.481], [1.438, 3.229, 22.867], [0.398, 8.476, 23.714], [8.781, 0.866, 16.908], [1.263, 10.333, 19.064], [2.172, 6.665, 20.943], [1.018, 4.824, 17.02], [2.279, 3.202, 21.077], [1.507, 4.144, 10.533], [6.492, 3.463, 12.796], [5.179, 9.355, 15.176], [4.643, 2.524, 12.186], [7.346, 3.213, 19.308], [5.471, 1.955, 17.66], [2.516, 3.626, 14.267], [9.062, 3.312, 17.545], [0.604, 3.209, 20.17], [6.741, 3.453, 16.301], [6.2, 7.377, 15.563], [3.988, 6.176, 13.393], [0.719, 1.699, 14.46], [8.04, 7.812, 11.415], [3.002, 5.204, 15.556], [1.052, 7.326, 11.457], [0.611, 2.564, 16.864], [7.162, 10.372, 11.312]]}, "run_times": ["melt and quench of 2 cells with the learned potential PET-MAD, 64 runs (162 atoms): 2,129 to 5,358 s each on 4 vCPUs (AMD EPYC, Intel Xeon).", "r²SCAN relaxation, 128 runs (162 atoms): 332 to 5,263 s each on 16 vCPUs (AMD EPYC, Intel Xeon).", "HSE06 single point, 4 runs (162 atoms): 456 to 1,578 s each on 16 vCPUs (AMD EPYC, Intel Xeon)."]}